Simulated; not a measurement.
{"subject": "Segregation of Ru in place of Al to the (101)[010] symmetric tilt boundary of CuAl2 (θ phase)", "series": ["Guests in place of Al at the (101)[010] symmetric tilt boundary of CuAl2 (θ phase), in which the guest changes", "Ru in place of Al at the grain boundaries of CuAl2 (θ phase), in which the boundary changes"], "method": "Plane-wave PAW r²SCAN, at a cutoff of 450 eV, with no spin–orbit coupling, zero-point energy or entropy. The periodic cell has 168 sites and one guest for every 0.92 nm² of the boundary, 9.8 Å from its images. Its size is fixed, and its second boundary, whose atoms are held, is 13.3 Å away. The learned potential PET-MAD proposed forms at the boundary from 42 starts. r²SCAN relaxed 7 of those forms, mostly the likeliest to be lowest. The perfect crystal, in a cell of 96 sites, was searched likewise. Throughout, the perfect crystal included, the guest replaces one Al atom. It may prefer another sort of site, which isn't compared here. A guest beside a vacancy wasn't tried, and a large one may lie lower there. Relaxations ran to 0.015 eV/Å, looser than the program's default, on 4 k-points with a Gaussian smearing of 0.25 eV. Each energy is a single point on 23 k-points, at a smearing of 0.15 eV, with a search for lower electronic states, extrapolated to no smearing. In those the program solves a few k-points and interpolates to the rest, which isn't its default, and the search's trials take a coarser mesh. The other cells' meshes are about as dense. The other methods are such single points on r²SCAN's lowest structures, scaled to their own volume of CuAl2: PBEsol (360 eV, lengths × 1.0011) and RPBE (360 eV, lengths × 1.0199). Neighbours are an element's atoms up to 1.25 times as far as its nearest. A segregation energy is a form's energy less that of the guest's lowest form in the perfect crystal, so a negative one means that the boundary binds it. Whether the guest would dissolve or precipitate isn't tested.", "known_errors": "In our tests on 6 cases in conducting compounds, twice the area moved the lowest segregation energy by 0.03 eV on average (3% of the mean size, and at most 0.05 eV), and the change in the work of separation by 0.02 eV on average (2% of the mean size, and at most 0.03 eV). Harder searches on other potentials found a form over 0.05 eV lower, in the bulk or at the boundary, in 1 of 20 random cases, and on the faces in 1 of 20. The wider cells were of NiAl, RuAl and TiN, the searches were in those, ZrN and TaN, and neither had a silicide or an antisite.", "lab_check": "Too few measurements could be compared to pass or fail our segregation energies in conducting compounds. Against the only one, a loosely measured free energy in NiAl, r²SCAN bound the guest too strongly, by 438% of the measured size.", "clean_boundary": {"method": "r²SCAN", "crystal": "θ phase", "disorientation_deg": 77.37, "energy_J_m2": 0.232, "excess_volume_A": 0.16, "work_of_separation_J_m2": 2.21, "roomiest_hole_radius_A": 1.97, "roomiest_hole_radius_in_the_bulk_A": 1.85, "repeat_in_coincidence_cells": 1, "found_by": "A search of 2,770 trials on interatomic potentials, ranked by the learned PET-MAD, varied the grains' slide, the boundary's number of atoms and its repeat, at the crystal's composition. r²SCAN relaxed the lowest candidates, and this is the lowest of those that ended soundly, or the simplest that ties with it. Another form lies within 3% of its energy."}, "in_the_perfect_crystal": [{"form": "in place of Al", "r²SCAN": {"site_without_the_guest": {"neighbours": "4 Cu at a mean 2.56 Å and 11 Al at a mean 3.04 Å", "Voronoi_volume_A3": 15.6}, "guest_to_neighbours_A": {"Al": [2.45, 2.78, 2.79, 2.87, 2.88, 2.89, 2.9, 2.98, 3.01], "Cu": [2.71, 2.72, 2.72, 2.74]}, "guest_Voronoi_volume_A3": 15.0, "largest_move_of_the_host_A": 0.24, "guest_Bader_charge_e": -1.53}}], "at_the_boundary": [{"form": "in place of Al, on the plane (the tightest site)", "such_places_per_nm2": 4.34, "r²SCAN": {"site_without_the_guest": {"neighbours": "4 Cu at a mean 2.48 Å and 9 Al at a mean 2.94 Å", "Voronoi_volume_A3": 14.5}, "guest_off_that_site_A": 0.87, "guest_to_neighbours_A": {"Al": [2.41, 2.41, 2.51, 2.6, 2.6, 2.64], "Cu": [2.57, 2.57, 2.83, 2.99]}, "guest_Voronoi_volume_A3": 13.7, "largest_move_of_the_host_A": 0.35, "guest_Bader_charge_e": -2.84, "segregation_energy_eV": -0.53}}, {"form": "in place of Al, 1.6 Å from the plane", "such_places_per_nm2": 8.67, "r²SCAN": {"site_without_the_guest": {"neighbours": "4 Cu at a mean 2.58 Å and 11 Al at a mean 3.07 Å", "Voronoi_volume_A3": 16.3}, "guest_off_that_site_A": 0.48, "guest_to_neighbours_A": {"Al": [2.5, 2.61, 2.64, 2.76, 2.81, 2.81, 2.98, 2.99, 3.01], "Cu": [2.79, 2.83, 2.84, 2.88]}, "guest_Voronoi_volume_A3": 15.2, "largest_move_of_the_host_A": 0.45, "guest_Bader_charge_e": -1.98, "segregation_energy_eV": -0.36}}, {"form": "in place of Al, 2.4 Å from the plane", "such_places_per_nm2": 8.67, "r²SCAN": {"site_without_the_guest": {"neighbours": "4 Cu at a mean 2.59 Å and 9 Al at a mean 2.98 Å", "Voronoi_volume_A3": 15.8}, "guest_to_neighbours_A": {"Al": [2.46, 2.6, 2.72, 2.84, 2.86, 2.87, 2.87, 3.03], "Cu": [2.66, 2.71, 2.78, 2.81]}, "guest_Voronoi_volume_A3": 15.0, "largest_move_of_the_host_A": 0.29, "guest_Bader_charge_e": -1.75, "segregation_energy_eV": -0.21}}, {"form": "in place of Al, 3.5 Å from the plane", "such_places_per_nm2": 8.67, "r²SCAN": {"site_without_the_guest": {"neighbours": "4 Cu at a mean 2.54 Å and 10 Al at a mean 3.04 Å", "Voronoi_volume_A3": 15.7}, "guest_to_neighbours_A": {"Al": [2.43, 2.68, 2.75, 2.8, 2.85, 2.9, 2.96, 3.04], "Cu": [2.66, 2.7, 2.72, 2.74]}, "guest_Voronoi_volume_A3": 14.9, "largest_move_of_the_host_A": 0.35, "guest_Bader_charge_e": -1.72, "segregation_energy_eV": -0.13}}, {"form": "in place of Al, 0.8 Å from the plane (the roomiest site)", "such_places_per_nm2": 4.34, "r²SCAN": {"site_without_the_guest": {"neighbours": "4 Cu at a mean 2.61 Å and 13 Al at a mean 3.23 Å", "Voronoi_volume_A3": 17.3}, "guest_off_that_site_A": 0.92, "guest_to_neighbours_A": {"Al": [2.46, 2.64, 2.71, 2.72, 2.72, 2.78, 2.94, 3.03], "Cu": [2.67, 2.71, 2.8]}, "guest_Voronoi_volume_A3": 15.9, "largest_move_of_the_host_A": 0.33, "guest_Bader_charge_e": -2.14, "segregation_energy_eV": 0.0}}], "lowest_form": {"segregation_energy_eV": {"r²SCAN": -0.53, "PBEsol": -0.56, "RPBE": -0.68}, "agreement": "The methods agree on the sign. In r²SCAN, PBEsol and RPBE the boundary binds the guest. They span 0.15 eV, or 22% of the largest."}, "cohesion": {"method": "The cell is parted at the weakest cut that was found for the clean boundary (others may be as weak) by 13 Å of vacuum, with a dipole correction, and relaxed. The change in the work of separation is the guest's energy on the faces less that in its lowest form at the boundary (Rice and Wang's measure), so a positive one strengthens it and a negative one embrittles it. This is ideal brittle parting, with no plasticity, and it matters only as far as the guest gathers there. r²SCAN relaxed 4 of the potential's forms on the faces.", "lab_check": "Too few measurements could be compared to pass or fail our changes to cohesion in conducting compounds. r²SCAN had the right sign for 0 of 2 guests that mechanical tests find to strengthen NiAl's boundaries, or for 2 of 2 with the guest left where the cut finds it. No other compound was checked.", "with_the_guest_in_its_lowest_form_on_or_just_under_either_face": {"form": "in place of Al, 2.9 Å beneath the outermost plane of a face that ends in Al and Cu", "r²SCAN": {"site_without_the_guest": {"neighbours": "4 Cu at a mean 2.54 Å and 11 Al at a mean 3.03 Å", "Voronoi_volume_A3": 15.4}, "guest_off_that_site_A": 0.42, "guest_to_neighbours_A": {"Al": [2.45, 2.62, 2.67, 2.73, 2.78, 2.91, 3.06], "Cu": [2.61, 2.7, 2.74, 2.89]}, "guest_Voronoi_volume_A3": 14.8, "largest_move_of_the_host_A": 0.51, "guest_Bader_charge_e": -1.85, "change_in_work_function_eV": 0.03, "segregation_energy_eV": -0.06}, "change_in_work_of_separation_eV_per_guest": {"r²SCAN": 0.47, "PBEsol": 0.46, "RPBE": 0.52}, "at_this_coverage": {"r²SCAN": {"J_m2": 0.08, "percent_of_the_clean_work": 3.7}}, "agreement": "The methods agree on the sign. In r²SCAN, PBEsol and RPBE it raises the work of separation of the boundary. They span 0.06 eV, or 12% of the largest."}, "with_the_guest_left_where_that_cut_finds_it": {"form": "in the outermost plane of a face that ends in Al and Cu, with one Al site left empty on the other face", "r²SCAN": {"site_without_the_guest": {"neighbours": "3 Cu at a mean 2.50 Å and 6 Al at a mean 3.11 Å"}, "guest_to_neighbours_A": {"Al": [2.35, 2.44, 2.51, 2.6, 2.65, 2.77], "Cu": [2.72, 2.93, 3.12, 3.31]}, "largest_move_of_the_host_A": 0.6, "guest_Bader_charge_e": -2.64, "change_in_work_function_eV": -0.02, "segregation_energy_eV": 0.15}, "change_in_work_of_separation_eV_per_guest": {"r²SCAN": 0.68, "PBEsol": 0.73, "RPBE": 0.53}, "at_this_coverage": {"r²SCAN": {"J_m2": 0.12, "percent_of_the_clean_work": 5.3}}, "agreement": "The methods agree on the sign. In r²SCAN, PBEsol and RPBE it raises the work of this parting, which isn't the easiest. They span 0.20 eV, or 27% of the largest."}}, "structure": {"about": "The lowest form at the boundary, relaxed in r²SCAN, in Å, from the guest outwards. The boundary is normal to z.", "cell": [[9.002, -3.842, 0.0], [6.001, 7.685, 0.0], [0.0, 0.0, 26.559]], "atoms": "Ru 0.00 0.00 0.00; Al 1.26 -1.07 1.76; Al 1.26 -1.07 -1.76; Al -0.74 -2.40 0.01; Cu 0.42 1.54 2.01; Cu 0.42 1.54 -2.01; Al -1.55 -0.09 -2.09; Al -1.55 -0.09 2.09; Al 2.22 1.43 -0.01; Cu -2.70 -0.86 0.00; Cu 0.26 2.98 0.00; Cu 3.19 -0.88 0.00; Al -1.77 2.84 1.51; Al -1.76 2.85 -1.51; Cu 0.35 -0.05 3.86; Cu 0.35 -0.05 -3.87; Al -3.76 1.40 0.01; Cu -2.64 -2.39 -1.98; Cu -2.65 -2.39 1.99; Al 2.43 -3.42 0.00; Al -0.64 -2.39 3.55; Al -0.64 -2.39 -3.56; Al 2.39 1.44 3.55; Al 2.39 1.44 -3.55; Cu 3.38 -2.41 1.97; Cu 3.39 -2.41 -1.97; Al 1.25 3.80 2.39; Al 1.26 3.80 -2.40; Cu 0.29 -4.67 0.00; Al 1.22 -3.91 2.38; Al 1.23 -3.91 -2.39; Al -0.60 2.29 4.18; Al -0.60 2.29 -4.18; Al 4.24 -0.11 2.39; Al 4.24 -0.12 -2.39; Al -3.67 -3.30 0.00; Al -4.68 -0.94 -1.60; Al -4.69 -0.95 1.60; Al -3.51 1.34 3.43; Al -3.51 1.34 -3.43; Al 2.41 -1.58 4.23; Al 2.41 -1.58 -4.23; Al 5.19 0.62 0.00; Al -0.76 5.22 0.02; Al 4.26 2.93 -1.59; Al 4.26 2.93 1.59; Al -1.69 -0.07 5.36; Al -1.69 -0.07 -5.37; Al -3.59 -1.56 -4.20; Al -3.60 -1.56 4.19; Cu 0.35 -1.57 5.73; Cu -2.65 3.75 3.79; Cu 0.36 -1.56 -5.74; Cu -2.66 3.75 -3.79; Cu -2.65 -3.90 -3.85; Cu -2.65 -3.90 3.85; Al 1.30 0.78 6.08; Al 1.30 0.78 -6.08; Al -0.64 5.29 3.50; Al -0.64 5.29 -3.51; Cu -2.66 2.27 5.68; Cu -2.66 2.27 -5.68; Al 1.31 3.78 5.40; Al 1.31 3.78 -5.40; Al 1.30 -3.92 5.38; Al 1.30 -3.92 -5.38; Cu 6.35 1.45 1.95; Cu 6.35 1.45 -1.94; Cu -5.63 -0.08 -3.83; Cu -5.64 -0.08 3.83; Al 4.31 -0.07 5.38; Al 4.31 -0.07 -5.38; Al -1.70 -3.06 6.07; Al -1.70 -3.06 -6.08; Cu 3.35 2.28 5.72; Cu 3.35 2.28 -5.73; Al 5.38 2.26 4.16; Al 5.38 2.27 -4.17; Al -0.62 2.28 7.24; Al -0.62 2.28 -7.24; Al -4.69 0.77 6.04; Al -4.69 0.78 -6.04; Al -1.70 4.61 6.03; Al -1.70 4.61 -6.03; Al 2.39 -1.57 7.26; Al 2.40 -1.58 -7.26; Al -0.62 -0.72 7.92; Al -0.62 -0.72 -7.93; Cu -2.65 0.78 7.58; Cu -2.65 0.78 -7.58; Cu -5.66 -1.57 5.71; Cu -5.66 -1.57 -5.71; Cu 0.34 -3.07 7.59; Cu 0.34 -3.08 -7.60; Al -3.62 -1.56 7.25; Al -3.62 -1.56 -7.25; Cu 3.35 0.77 7.59; Cu 3.35 0.77 -7.59; Al 2.38 3.12 7.92; Al 2.39 3.12 -7.93; Cu 0.33 4.62 7.59; Cu 0.34 4.62 -7.59; Al 1.30 0.77 9.10; Al 1.30 0.77 -9.11; Al 5.40 2.27 7.24; Al 5.40 2.27 -7.25; Al 2.39 -4.56 7.92; Al 2.39 -4.56 -7.92; Al 5.39 -0.72 7.90; Al 5.39 -0.72 -7.91; Al -1.70 -3.07 9.11; Al -1.70 -3.07 -9.11; Cu -2.66 -0.72 9.47; Cu -2.66 -0.72 -9.47; Cu 0.34 3.12 9.47; Cu 0.34 3.12 -9.47; Al -1.70 1.61 9.78; Al -1.69 1.61 -9.78; Cu 3.34 -0.72 9.47; Cu 3.34 -0.72 -9.48; Al 1.31 -2.23 9.78; Al 1.31 -2.23 -9.78; Al -4.69 0.78 9.10; Al -4.70 0.78 -9.11; Al -1.70 4.62 9.11; Al -1.71 4.61 -9.11; Cu 0.34 -4.57 9.47; Cu 0.34 -4.57 -9.48; Al 4.31 1.61 9.78; Al 4.31 1.61 -9.79; Al -0.56 -0.72 10.91; Al -0.56 -0.72 -10.91; Al -4.69 -2.23 9.78; Al -4.69 -2.23 -9.78; Cu 0.31 1.58 11.32; Cu 0.31 1.58 -11.33; Al 2.44 3.12 10.91; Al 2.44 3.12 -10.92; Cu -2.69 -2.26 11.32; Cu -2.69 -2.26 -11.33; Al -3.56 3.12 10.91; Al -3.56 3.12 -10.92; Al 2.41 0.14 11.71; Al 2.41 0.14 -11.72; Cu 3.31 -2.26 11.32; Cu 3.31 -2.26 -11.33; Al -3.59 0.14 11.71; Al -3.59 0.14 -11.72; Al -0.59 -3.70 11.71; Al -0.59 -3.70 -11.72; Al -0.59 3.98 11.71; Al -0.59 3.98 -11.72; Al -6.56 -0.73 10.92; Al -6.56 -0.72 -10.92; Cu 6.31 1.58 11.32; Cu 6.31 1.58 -11.33; Cu 0.38 0.04 13.28; Al -1.65 -1.34 13.28; Al -1.58 1.63 13.28; Al 1.42 -2.21 13.28; Al 1.35 2.50 13.28; Al 4.35 -1.34 13.28; Cu -2.62 -3.80 13.28; Cu -2.62 3.88 13.28; Al 4.42 1.63 13.28; Al -4.58 -2.21 13.28; Al 1.35 -5.19 13.28; Cu -5.62 0.04 13.28"}, "run_times": ["relaxations with the learned potential PET-MAD, which propose the guest's sites, 3 runs (96 to 168 atoms): 50 to 366 s each on 16 vCPUs (AMD EPYC).", "r²SCAN relaxation, 16 runs (96 to 168 atoms): 84 to 846 s each on 8 vCPUs (AMD EPYC).", "r²SCAN single point, with a search for lower electronic states, in the DFT code (96 atoms): 375 s on 8 vCPUs (AMD EPYC).", "r²SCAN single point, with a search for lower electronic states, in the DFT code, 4 runs (96 to 168 atoms): 23 to 42 s each on one H100.", "PBEsol stresses of the perfect crystal, for its lattice, in the DFT code (6 atoms): 51 s on 16 vCPUs (AMD EPYC).", "PBEsol single point, with a search for lower electronic states, in the DFT code, 2 runs (96 atoms): 158 to 179 s each on 8 vCPUs (AMD EPYC).", "RPBE stresses of the perfect crystal, for its lattice, in the DFT code (6 atoms): 49 s on 16 vCPUs (AMD EPYC).", "RPBE single point, with a search for lower electronic states, in the DFT code, 2 runs (96 atoms): 138 to 200 s each on 8 vCPUs (AMD EPYC).", "r²SCAN single point, with a search for lower electronic states, in the DFT code, 7 runs (168 atoms): 26 to 46 s each on one H200.", "PBEsol single point, with a search for lower electronic states, in the DFT code (168 atoms): 19 s on one H100.", "PBEsol single point, with a search for lower electronic states, in the DFT code, 2 runs (168 atoms): 16 to 22 s each on one H200.", "RPBE single point, with a search for lower electronic states, in the DFT code, 3 runs (168 atoms): 18 to 35 s each on one H200.", "r²SCAN relaxation, 2 runs (168 atoms): 15 to 22 s each on one H100.", "r²SCAN relaxation, 2 runs (168 atoms): 19 to 24 s each on one H200.", "PBEsol single point, with a search for lower electronic states, in the DFT code, 2 runs (168 atoms): 455 to 482 s each on 16 vCPUs (AMD EPYC).", "RPBE single point, with a search for lower electronic states, in the DFT code, 2 runs (168 atoms): 575 to 877 s each on 16 vCPUs (AMD EPYC, Intel Xeon)."]}